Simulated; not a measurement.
{"step": "H2O* → OH* + H*", "covered_by": "hfac*, 3 in the cell, or 1.6 a nm²", "abbreviations": {"hfac": "hexafluoroacetylacetonate, C5HO2F6"}, "face": "Ir(211)", "about": "Part of a network of reactions for the thermal atomic layer deposition of Ir on itself. The slab was cut from the crystal at rev-vdW-DF2's lattice (a = 3.859 Å), and is 8.5 Å thick, with its lowest 50% of atoms held. It has (111) terraces three atoms wide, between (100) steps. In rev-vdW-DF2's tests of this slab with Cl, CO and an adatom, a finer k-mesh than the energies' moved an energy of adsorption by up to 0.008 eV (0.4%), a wider cell (where the site was the same) by 0.009 eV (0.5%), and more held layers by 0.02 eV (1.2%), where the percentages are of those energies' mean size.", "method": "Plane-wave PAW DFT in our DFT code. rev-vdW-DF2 made the structures and vibrations, from starts that learned potentials proposed, and r²SCAN+rVV10, optB88-vdW and RPBE are single points on those structures. optB88-vdW is close kin to rev-vdW-DF2, so their agreement shows little. RPBE has no dispersion, so it binds large fragments too weakly, to the slab and to each other. A star marks what is adsorbed. Energies are electronic, with no zero-point energy unless they say so. PET-MAD ran with D3 dispersion. The slab is Ir120, with its lowest 60 atoms held, in a cell of 1.82 nm² by 27.5 Å, with a dipole correction. Its k-mesh is 2×2 shifted for structures and 2×2 shifted for energies, which are extrapolated from a Gaussian smearing of 0.2 eV. Each energy had a search for lower electronic states. rev-vdW-DF2's also tested for a magnet, and the other methods have spin only where it found one. In a bond or a structure the slab's atoms are marked (s) and the layer's (l), and z is from the slab's highest atom under the layer alone. Atoms count as bonded within 1.22 times the sum of their covalent radii plus 0.1 Å, and hollows of different stacking aren't told apart. Wavenumbers are with the slab held still, so by the reduced mass the stretch of a bond to one of its atoms is too low, by up to about half where that atom is much the lighter. The layer is held still too, so the stretch of a heavy atom's bond to one of its light atoms can be several times too low. The layer's copies are spectators, and whatever the equation names is added to them. Every structure has that same count, which stay whole on the slab but are arranged anew, and its energy is taken against the layer alone, as its own search arranged it, which needn't be the lowest way. What is added can squeeze the spectators into the rest of a small cell, which can cost more than on a wide face at this coverage. Only a metal atom that is added, bare or in a complex, may bond to spectators, and not if one of its ligands is their like. Any other bond to one counts as another species, and so as another step. Whether such a layer would form, or last at a process's temperature, isn't tested here. Each reactant and product is at its lowest found, in a cell of its own with the whole layer.", "the_layer_alone_in_rev-vdW-DF2": {"copies_by_their_bonds": {"C to 1 Ir (×2); O to 1 Ir (×2)": 2, "C to 1 Ir (×2); O to 1 Ir": 1}}, "search": "The learned potential PET-MAD began 18 scans and 40 guesses with the bonds half made, tried tops in 64 further arrangements of the spectators, and refined the lowest. DFT tried 3 of its lowest paths, and a lower one may exist. Moves between sites, of the spectators too, are taken to be faster than the step.", "known_errors": ["Against 15 barriers of small molecules on Ru, Rh, Ir and NiAl, derived from measurements (three are those of functionals that match molecular beams, one of them RPBE), the mean absolute error was 0.41 eV (46% of the mean size) in rev-vdW-DF2, 0.50 (55%) in r²SCAN+rVV10, 0.35 (39%) in optB88-vdW and 0.16 (18%) in RPBE. On average rev-vdW-DF2 put the 7 from the gas 0.56 eV (77%) too low, the 5 splittings on the surface 0.29 eV (31%) too low and the 3 recombinations 0.28 eV (22%) too high. In rev-vdW-DF2, 29 differences between them of over 0.2 eV (0.87 on average) were 58% off, and 86% had the right sign. So rev-vdW-DF2 missed our pass mark (0.2 eV and 25%, with differences under 50% off and 85% right in sign). RPBE met it. Trends between faces are barely tested. No measured case had a halogen, a precursor or a large ligand, or was on Mo or a silicide.", "That check is of clean faces. Among spectators only two values were checked, water's binding among O on Ru and CO's barrier to burning among O on Rh (with 0.44 of a layer, against the measured 0.5), and the mean absolute error was 0.18 eV (20% of the mean size) in rev-vdW-DF2, 0.33 (37%) in r²SCAN+rVV10, 0.18 (21%) in optB88-vdW and 0.27 (30%) in RPBE. These are too few for a pass.", "A lower arrangement may exist. A fragment that is no step's reactant has seldom had such a start.", "Of 161 random states and tops on covered faces, a search twice as long from another seed found one lower by over 0.1 eV for 29 (18%), by 1.12 eV at most, and only a higher one for 25. It found one for 1 of the 2 that had none.", "In 14 random cases with no spin in the narrower cells, VASP's r²SCAN+rVV10 gave the saddles' heights over their two ends within 0.008 eV of this program's on average (1.0% of their mean size), and 0.04 eV at worst."], "outcome": "The top is a saddle that was converged on DFT's forces, with a negative curvature along its mode. DFT relaxations from its two sides gave the structures before and after it. Those could stop at 0.05 eV/Å, so either may be a shelf and no true minimum.", "top_above_the_reactants_eV": {"covered": {"rev-vdW-DF2": 0.98, "r²SCAN+rVV10": 1.02, "optB88-vdW": 0.9, "RPBE": 0.74, "range": "0.28 eV, 31% of their mean size (0.12 eV without RPBE)"}, "clean": {"rev-vdW-DF2": 0.62, "r²SCAN+rVV10": 0.68, "optB88-vdW": 0.63, "RPBE": 0.64}}, "top_above_the_free_molecule_eV": {"covered": {"rev-vdW-DF2": -0.16, "r²SCAN+rVV10": -0.3, "optB88-vdW": -0.13, "RPBE": 0.41, "range": "0.71 eV, 284% of their mean size (0.17 eV without RPBE)", "signs": "differ, but only by RPBE's"}, "clean": {"rev-vdW-DF2": -0.11, "r²SCAN+rVV10": -0.21, "optB88-vdW": -0.07, "RPBE": 0.36}}, "top_above_the_products_eV": {"covered": {"rev-vdW-DF2": 1.22, "r²SCAN+rVV10": 1.34, "optB88-vdW": 1.23, "RPBE": 1.25, "range": "0.12 eV, 10% of their mean size (0.12 eV without RPBE)"}, "clean": {"rev-vdW-DF2": 1.34, "r²SCAN+rVV10": 1.53, "optB88-vdW": 1.35, "RPBE": 1.3}}, "reaction_energy_eV": {"covered": {"rev-vdW-DF2": -0.24, "r²SCAN+rVV10": -0.32, "optB88-vdW": -0.34, "RPBE": -0.51, "range": "0.27 eV, 77% of their mean size (0.10 eV without RPBE)", "signs": "agree"}, "clean": {"rev-vdW-DF2": -0.73, "r²SCAN+rVV10": -0.84, "optB88-vdW": -0.72, "RPBE": -0.65}}, "rise_of_the_top_from_the_clean_face_eV": {"rev-vdW-DF2": -0.05, "r²SCAN+rVV10": -0.08, "optB88-vdW": -0.06, "RPBE": 0.06, "range": "0.14 eV, of values near zero (0.03 eV without RPBE)", "signs": "differ, but only by RPBE's"}, "rates": {"about": "By transition-state theory, at kT/h over the highest in free energy of the top and the two sides, with no tunnelling, diffusion or count of equivalent paths. Where two fragments meet, a constant is per site, and is to be multiplied by both coverages. The adsorbate's atoms vibrate harmonically on a rigid slab, with imaginary modes and those under 50 cm⁻¹ raised to that, which understates the entropy of what is loosely bound. They leave out the layer's own vibrations and the entropy of its arrangements.", "°C": [200, 300, 400], "forward": {"rev-vdW-DF2_zero_point_change_to_the_top_eV": -0.2, "rev-vdW-DF2_prefactor_over_the_top_at_300_°C_per_s": "1.3e+13", "log10_rate_constant_per_s": {"rev-vdW-DF2": [4.7, 6.2, 7.4], "r²SCAN+rVV10": [4.3, 5.9, 7.1], "optB88-vdW": [5.6, 7.0, 8.0], "RPBE": [7.2, 8.3, 9.1], "range": [2.9, 2.4, 2.0], "range_without_RPBE": [1.3, 1.1, 0.9]}}, "backward": {"rev-vdW-DF2_zero_point_change_to_the_top_eV": -0.06, "rev-vdW-DF2_prefactor_over_the_top_at_300_°C_per_s": "9.3e+12", "log10_rate_constant_per_s": {"rev-vdW-DF2": [0.5, 2.7, 4.3], "r²SCAN+rVV10": [-0.8, 1.7, 3.4], "optB88-vdW": [0.4, 2.6, 4.2], "RPBE": [0.2, 2.5, 4.1], "range": [1.3, 1.0, 0.9], "range_without_RPBE": [1.3, 1.0, 0.9]}}, "from_the_gas": {"about": "Of an ideal gas that is trapped at every collision, and then either leaves or takes this step, on 15 sites a nm². It assumes a free way to where the path begins, which may be a ready hole in the layer, so the real chance may be orders of magnitude lower.", "collisions_per_site_and_s_at_10_Pa": [19000.0, 17000.0, 16000.0], "log10_chance_per_collision_if_the_way_in_is_free": {"rev-vdW-DF2": [-0.6, -1.0, -1.2], "r²SCAN+rVV10": [0.0, -0.2, -0.4], "optB88-vdW": [-0.8, -1.2, -1.4], "RPBE": [-6.6, -5.9, -5.4], "range": [6.6, 5.7, 5.0], "range_without_RPBE": [0.8, 1.0, 1.0]}}}, "in_rev-vdW-DF2": {"apart": {"H2O*": "O to 1 Ir", "H*": "H to 2 Ir", "OH*": "O to 2 Ir"}, "along_the_path": {"before": {"eV_against_the_top_on_the_structures_mesh": -0.83, "parting_O1–H2_Å": 0.98, "bonded": "O to 1 Ir"}, "top": {"eV_against_the_top_on_the_structures_mesh": 0.0, "parting_O1–H2_Å": 1.45, "bonded": "O to 1 Ir; H to 1 Ir"}, "after": {"eV_against_the_top_on_the_structures_mesh": -0.44, "parting_O1–H2_Å": 2.68, "bonded": "O to 1 Ir; H to 1 Ir"}}, "at_the_top": {"bonds_to_the_slab_Å": {"O1–Ir(s)": [2.05], "H2–Ir(s)": [1.76]}, "own_bonds_Å": {"O1–H3": 0.98}, "bader_charge_e": -0.14, "bader_charges_e": {"O1": -0.94, "H2": 0.24, "H3": 0.57}, "work_function_eV": {"the_layer_alone": 5.92, "with_it": 5.88}, "wavenumbers_cm-1": "959i 119 259 458 485 828 886 1094 3548", "to_the_nearest_spectators_Å": ["H3–O(l) 2.55", "H3–F(l) 2.70", "O1–F(l) 5.24"], "structure_Å": "O1 0.00 0.00 1.49; H2 0.90 0.19 0.38; H3 0.26 -0.87 1.86; Ir(s) -1.31 -0.27 -0.06; Ir(s) 0.99 0.19 -1.38; O(l) -0.08 -3.40 1.79; F(l) 2.94 -0.77 2.24; F(l) 2.08 4.21 3.83"}}, "notes": ["Some of the clean face's values are from a cell of another width."], "doubts": ["The barrier to getting through the layer from the gas has no estimate here, and may be what limits this step."], "run_times": ["a search for a fragment's layers with the learned potential PET-MAD (218 atoms): 7,757 s on 16 vCPUs (AMD EPYC).", "anneals by molecular dynamics, and relaxations with a learned potential, and not DFT (162 atoms): 133 s on one shared H100.", "relaxations with a learned potential, and not DFT (162 atoms): 2 s on one shared H100.", "rev-vdW-DF2 relaxation of a slab in our DFT code, 4 runs (162 atoms): 438 to 728 s each on 16 vCPUs (AMD EPYC).", "rev-vdW-DF2 single point on a slab in our DFT code, with a search for lower electronic states, 4 runs (162 to 165 atoms): 148 to 1,115 s each on 16 vCPUs (AMD EPYC, Intel Xeon).", "a search for a fragment's poses with the learned potential PET-MAD (123 atoms): 286 s on 16 vCPUs (AMD EPYC).", "a search for a step's saddles with the learned potential PET-MAD, 2 runs (123 to 165 atoms): 1,756 to 1,949 s each on 16 vCPUs (AMD EPYC, Intel Xeon).", "a search for a fragment's poses among spectators with the learned potential PET-MAD (165 atoms): 1,355 s on 16 vCPUs (Intel Xeon).", "rev-vdW-DF2 search for a saddle and its ends in our DFT code, with the learned potential PET-MAD choosing the steps (165 atoms): 8,681 s on 16 vCPUs (Intel Xeon).", "r²SCAN+rVV10 single point on a slab in our DFT code, with a search for lower electronic states, 2 runs (162 to 165 atoms): 319 to 816 s each on 16 vCPUs (AMD EPYC, Intel Xeon).", "optB88-vdW single point on a slab in our DFT code, with a search for lower electronic states, 2 runs (162 to 165 atoms): 113 to 161 s each on 16 vCPUs (AMD EPYC, Intel Xeon).", "RPBE single point on a slab in our DFT code, with a search for lower electronic states, 2 runs (162 to 165 atoms): 130 to 192 s each on 16 vCPUs (AMD EPYC, Intel Xeon).", "rev-vdW-DF2 force constants of an adsorbate by finite differences in our DFT code (165 atoms): 982 s on 16 vCPUs (AMD EPYC)."]}